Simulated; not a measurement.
{"formula": "KTlUBr6", "space_group": "P-31c", "property": "magnetic ordering temperature, exchange couplings and magnons", "method": {"name": "r²SCAN+U (U = 1 eV on uranium) fit to collinear orders' energies, with a classical Monte Carlo", "program": "The DFT code and UppASD 6.0.2", "known_error": "Our tests had too few crystals with such spins to give its error."}, "notes": ["These values belong to the calculated collinear order, which may well not be the real one, and another order would have others.", "The couplings are from the energies of collinear orders, with the relaxed crystal held. 9 runs were made, in cells of up to 36 atoms. The k-meshes have 9 to 18 points.", "The remaining notes are on the crystal's structure and ground state.", "The ground state's moments on uranium are the spins alone, without the orbital moments that spin–orbit coupling brings. The real moments on uranium, and their order, may be quite different, or they may vanish.", "In our tests on UO₂, CeO₂ and CeF₃, the gap in r²SCAN+U was about 1 to 3 eV too narrow (against the measured gaps in Chen and Kaltsoyannis, J. Phys. Chem. C 126, 11426, 2022; Lukens et al., Chemical Science, 2023; and Itoh et al., Journal of Luminescence, 2009).", "With spin–orbit coupling a gap in r²SCAN+U is usually too narrow, so it needn't be nearer the real one than the gap without.", "r²SCAN+U can choose the wrong magnetic order, or give one to a crystal that really has none."], "caution": "Some of these results are doubtful; see the notes after them.", "values": {"curie_temperature_K": null}, "structure": {"cell": {"a": 8.024, "c": 13.101}, "sites": [["K", "2b", 0, 0, 0], ["Tl", "2c", "1/3", "2/3", 0.25], ["U", "2d", "2/3", "1/3", 0.25], ["Br", "12i", 0.049, 0.383, 0.6263]], "relaxed_in": "r²SCAN+U (U = 1 eV on uranium)", "starting_structure": "a calculated one from the Alexandria database"}, "ground_state": {"method": "r²SCAN+U", "program": "dft", "energy_above_hull_meV_per_atom": 26, "magnetic_order": "ferromagnetic", "kind_of_order_is_decided_in_this_method": false}, "notes_on_the_results": {"notes": ["The fit is too poor for any of the figures below to be given as a value. Such a misfit comes from couplings of more than two spins, from orbitals that are filled differently in different orders, or from longer couplings than could be fitted.", "They are fitted to E = −Σ J e·e over pairs of unit vectors, so a positive J favours parallel spins. There are 2 couplings, out to 8.0 Å, which take in those of longer bonds. The fit misses the energies by 0.00 meV per spin, where those energies span 0.04 meV per spin. The spins are U 2.0 μB, by the orders' net moments. Spin–orbit coupling is left out, and the functional describes the f moments of U badly, so what follows may be far from the truth.", "No coupling reaches 0.01 meV, so its spins are as good as free, and there are no values.", "The remaining notes are on the crystal's structure and ground state.", "The magnetic order is undecided, since the lowest states are too close to rank with confidence. The spins lie 8.0 Å or more apart and hardly couple, so they would be paramagnetic at all but the lowest temperatures."]}, "run_times": {"this_property": ["r²SCAN+U single point, 2 runs (18 atoms, 18 k-points, spin-polarised): 39 to 56 s each on 4 vCPUs (Intel Xeon).", "r²SCAN+U single point, 7 runs (36 atoms, spin-polarised): from 29 s (9 k-points) to 77 s (12 k-points) on 16 vCPUs, summing to 5.8 min.", "Together these used 99 vCPU-minutes."]}}